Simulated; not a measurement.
{"formula": "BaSrHf2O6", "space_group": "I-42m", "property": "Seebeck coefficient against doping and temperature", "of": {"carriers": "holes"}, "method": {"name": "Boltzmann equation at a constant relaxation time, on HSE06's bands with spin–orbit coupling, as our own script fitted them to its levels and r²SCAN's", "program": "The DFT code and BoltzTraP2 26.3.1", "known_error": "In our only tests with gaps over 1 eV in r²SCAN, on three oxides and TiCoSb, whose gaps reach 2.2 eV, it fell short of all 14 measured coefficients, typically by a third."}, "notes": ["BoltzTraP2 interpolated the bands from 139 k-points that symmetry leaves distinct, and misses further points near the edges by about 2 meV.", "Each mass is that of one parabolic band with as many holes and the same conductivity or Seebeck coefficient.", "The values without an axis are for grains of all orientations side by side.", "While one sign of carrier conducts, the coefficient depends on how the relaxation time changes with energy, and not on its length. The second set of values has scattering in proportion to the density of states, which in doped crystals missed measurements by more, nearly always falling short, and sometimes had the wrong sign.", "Doping only moves the Fermi level in the static crystal's bands, which is crude at 10²¹ per cm³. Phonon drag and polarons are left out, and whether the crystal can be so doped or so heated isn't calculated.", "The remaining notes are on the crystal's structure and ground state.", "The gap in r²SCAN is typically 20 to 30% too narrow, by our tests."], "caution": "Some of these results are doubtful; see the notes after them.", "values": {"net_doping_per_cm3": [1e+18, 1e+19, 1e+20, 1e+21], "seebeck_coefficient_microvolt_per_K": {"300 K": [744, 546, 348, 157], "600 K": [815, 617, 418, 223], "900 K": [854, 656, 458, 261]}, "seebeck_coefficient_with_scattering_by_density_of_states_microvolt_per_K": {"300 K": [718, 520, 322, 130], "600 K": [782, 583, 385, 189], "900 K": [821, 622, 424, 227]}, "seebeck_coefficient_by_axis_microvolt_per_K": {"a": {"300 K": [746, 547, 350, 162], "600 K": [826, 628, 430, 235], "900 K": [867, 669, 470, 274]}, "c": {"300 K": [743, 545, 347, 152], "600 K": [802, 604, 406, 208], "900 K": [838, 640, 441, 244]}}, "conductivity_over_relaxation_time_1e18_per_ohm_m_s": {"300 K": [0.013, 0.13, 1.3, 13], "600 K": [0.012, 0.12, 1.2, 12], "900 K": [0.01, 0.1, 1.0, 10]}, "conductivity_over_relaxation_time_by_axis_1e18_per_ohm_m_s": {"a": {"300 K": [0.0097, 0.097, 0.97, 9.5], "600 K": [0.0094, 0.094, 0.94, 9.3], "900 K": [0.0088, 0.088, 0.87, 8.6]}, "c": {"300 K": [0.019, 0.2, 1.9, 19], "600 K": [0.017, 0.17, 1.7, 16], "900 K": [0.014, 0.14, 1.4, 13]}}, "fermi_level_below_the_valence_band_top_eV": {"300 K": [-0.16, -0.1, -0.04, 0.03], "600 K": [-0.38, -0.26, -0.14, -0.01], "900 K": [-0.61, -0.43, -0.25, -0.06]}, "conductivity_mass_in_electron_masses": {"300 K": [2.2, 2.2, 2.2, 2.2], "600 K": [2.4, 2.4, 2.4, 2.4], "900 K": [2.7, 2.7, 2.7, 2.8]}, "seebeck_mass_in_electron_masses": {"300 K": [7.0, 7.0, 6.9, 6.5], "600 K": [6.0, 6.0, 6.0, 5.8], "900 K": [5.4, 5.5, 5.4, 5.3]}, "highest_power_factor_over_relaxation_time_1e10_W_per_m_K2_s": {"300 K": 31, "600 K": 57, "900 K": 69}, "doping_at_that_power_factor_per_cm3": {"300 K": 1e+21, "600 K": 1e+21, "900 K": 1e+21}, "seebeck_coefficient_at_that_power_factor_microvolt_per_K": {"300 K": 157, "600 K": 223, "900 K": 261}, "gap_of_these_bands_eV": 5.43}, "structure": {"cell": {"a": 5.824, "c": 8.34}, "sites": [["Ba", "2a", 0, 0, 0], ["Sr", "2b", 0, 0, 0.5], ["Hf", "4d", 0, 0.5, 0.25], ["O", "4c", 0, 0.5, 0], ["O", "8i", 0.212, 0.212, 0.2595]], "relaxed_in": "r²SCAN", "starting_structure": "a calculated one from the Alexandria database"}, "ground_state": {"method": "r²SCAN", "program": "dft", "energy_above_hull_meV_per_atom": 14, "magnetic_order": "none"}, "notes_on_the_results": {"notes": ["The bands are r²SCAN's, corrected by a fit to HSE06's own levels at 39 k-points. Near the edges the fit misses a point that is left out of it by about 3 meV, on average.", "The bands have a gap of 5.43 eV, against a gap of 4.40 eV in r²SCAN with spin–orbit coupling.", "Within 0.3 eV of their top, the valence bands have maxima at Γ (one valley, shared by 2 bands), at the zone-boundary point k = (0.5, 0.5, 0) (2 valleys, in one spin–orbit branch), at Γ (one valley, 0.07 eV lower), at the zone-boundary point k = (0, 0, 1) (one valley, 0.09 eV lower) and further off at other points. Here k is in the reciprocal axes of the conventional cell. Valleys with a barrier of under 15 meV between them count as one. Where the coupling parts the spins, a valley that is named for a point may lie beside it.", "The highest power factor is sought among the dopings of 10¹⁷ to 10²¹ per cm³ that give the coefficient the carriers' own sign, and leave the Fermi level within 0.5 eV of the gap. At 300, 600 and 900 K it is still rising at one of those limits."]}, "run_times": {"this_property": ["r²SCAN+SOC single point with band energies, 3 runs (10 atoms, 75 k-points): from 16 s (bands at 40 k-points) to 31 s (bands at 97 k-points) on 16 vCPUs, summing to 68 s.", "r²SCAN+SOC single point with band energies, 3 runs (10 atoms, 75 k-points): from 22 s (bands at 6 k-points) to 34 s (bands at 4 k-points) on 4 vCPUs (Intel Xeon), summing to 84 s.", "Gaussian-process model of a hybrid's correction to the bands, 3 runs: 1 to 2 s each on 4 vCPUs (AMD EPYC), summing to 5 s.", "HSE06+SOC single point with band energies, 2 runs (10 atoms, 3×3×3 k-mesh, light settings): 2.1 min (bands at 18 k-points) and 2.6 min (bands at 15 k-points) on 16 vCPUs (Intel Xeon).", "BoltzTraP2, band interpolation and Boltzmann transport (10 atoms, 24 bands, 139 irreducible k-points): 13 s on 4 vCPUs (AMD EPYC).", "BoltzTraP2, band interpolation and search for valleys (10 atoms, 24 bands, 139 irreducible k-points): 5 s on 4 vCPUs (AMD EPYC).", "Together these used 1.7 vCPU-hours."]}}